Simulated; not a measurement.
{"formula": "Ti4AgSi4", "space_group": "C2/m", "property": "relaxed structure and formation energy", "method": {"name": "r²SCAN", "program": "dft", "known_error": "On alloys and other crystals with few anions or none in our tests, it missed measured formation enthalpies by 0.05 eV per atom and volumes by 1.5% on average. Its competing phases and elements may have used any of our builds. Put on one zero, their energies agreed within 0.13 meV per atom in nine of ten, but about one magnetic run in fifty ended in another state."}, "notes": ["The hull is built from a list of measured and predicted phases of these elements, in the same method. Most of those were relaxed by a learned potential and then loosely by DFT, which in a few left the potential's cell as it was.", "In our tests the cohesive energies of 22 transition metals missed by 0.4 eV per atom on average, and a compound carries its elements' errors in proportion.", "The states at the Fermi level are averaged over about 0.1 eV.", "A label such as Ti1 counts that element's sites, in the structure's order.", "The formation energy is relative to ω-Ti (lower in r²SCAN than its usual form), fcc Ag and diamond Si.", "Our list of phases has no other structure of this formula, so none was compared."], "values": {"formation_energy_eV_per_atom": -0.582, "energy_above_hull_meV_per_atom": 125, "cohesive_energy_eV_per_atom": 5.06, "band_gap_eV": 0.0, "states_at_fermi_level_per_eV_per_atom": 0.47, "unenhanced_sommerfeld_coefficient_mJ_per_K2_per_mol_of_atoms": 1.11, "density_g_per_cm3": 4.98, "volume_Å3_per_atom": 15.24, "magnetic_order": "none", "dimensions_of_bonding": 3, "is_polar": false, "nearest_neighbours_Å": {"Si–Si": 2.33, "Ag–Si": 2.45, "Ti–Si": 2.54}, "neighbours": {"Ti1": "7 Si at 2.54 to 2.81 Å, 6 Ti at 3.04 to 3.34 Å and 1 Ag at 3.06 Å", "Ti2": "6 Si at 2.60 to 2.78 Å, 3 Ag (2 at 2.94 and 1 at 3.10 Å) and 5 Ti (1 at 3.04, 2 at 3.31 and 2 at 3.38 Å)", "Ag": "4 Si at 2.45 Å and 8 Ti (4 at 2.94, 2 at 3.06 and 2 at 3.10 Å)", "Si1": "2 Si at 2.33 and 2.39 Å and 7 Ti at 2.54 to 2.81 Å", "Si2": "1 Si at 2.33 Å, 2 Ag at 2.45 Å and 6 Ti at 2.63 to 2.78 Å"}, "shortest_distances_of_other_pairs_Å": {"Ag–Ag": 3.72}, "lowest_mixture_of_other_formulas": [{"formula": "TiSi", "space_group": "Pnma", "share_of_atoms": 0.889, "formation_energy_eV_per_atom": -0.796, "structure_is_from": "the Materials Project"}, {"formula": "Ag", "share_of_atoms": 0.111}], "energy_above_that_mixture_meV_per_atom": 125}, "structure": {"cell": {"a": 9.29, "b": 3.723, "c": 8.54, "beta": 111.73}, "sites": [["Ti", "4i", 0.0987, 0, 0.3836], ["Ti", "4i", 0.2448, 0, 0.8329], ["Ag", "2a", 0, 0, 0], ["Si", "4i", 0.3743, 0, 0.3909], ["Si", "4i", 0.454, 0, 0.1618]], "relaxed_in": "r²SCAN", "before_relaxation": {"source": "a guess, made by putting other elements into a known structure and scaling its cell", "space_group": "C2/m", "cell": {"a": 9.447, "b": 3.655, "c": 8.433, "beta": 109.91}, "sites": [["Ti", "4i", 0.1082, 0, 0.381], ["Ti", "4i", 0.2461, 0, 0.842], ["Ag", "2a", 0, 0, 0], ["Si", "4i", 0.384, 0, 0.3865], ["Si", "4i", 0.4622, 0, 0.1497]]}}, "notes_on_the_results": {"notes": ["DFT reaches this structure both by itself and after a learned potential has taken the relaxation's first steps. No distortion of lower symmetry was looked for, except any that an order of spins or orbitals brings, so the crystal may be unstable against one.", "No lower state came from starting with parallel or opposed spins."]}, "run_times": {"relaxation_and_ground_state": ["The learned potential PET-MAD, first guess at the structure, which DFT may not use (9 atoms): 12 s on 4 vCPUs (AMD EPYC).", "r²SCAN single point, 4 runs (9 atoms): from 8 s (240 k-points, light settings) to 13 s (100 k-points, spin-polarised) on 4 vCPUs (AMD EPYC), summing to 44 s.", "r²SCAN single point, 9 runs: from 6 s (9 atoms, 240 k-points, spin-polarised, light settings) to 13 s (18 atoms, 120 k-points, spin-polarised, light settings) on 16 vCPUs (AMD EPYC), summing to 82 s.", "r²SCAN relaxation, 2 runs (9 atoms): 6 s (120 k-points, 5 steps) and 10 s (288 k-points, 6 steps) on 16 vCPUs (AMD EPYC).", "r²SCAN single point with band energies (9 atoms, 384 k-points, bands at 432 k-points): 10 s on 16 vCPUs (AMD EPYC).", "Together these used 33 vCPU-minutes."]}}